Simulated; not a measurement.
{"formula": "AcMg3P3", "space_group": "R-3", "property": "refractive index and optical absorption", "method": {"name": "r²SCAN+rVV10 by independent particles, moved to HSE06's gap, without excitons, local fields, phonons or spin–orbit coupling", "program": "dft", "known_error": "In our tests on 54 crystals with direct gaps over 1.2 eV, it missed the refractive index measured below the gap by 3% on average, while Abbe numbers were about a quarter too high, and absorption near the edge was often only half the measured."}, "notes": ["The onsets share the error of HSE06's gap. In our tests on 150 semiconductors to which it gave 1 to 4 eV, HSE06 missed the measured gap by 0.3 eV on average, and was up to about 1 eV too narrow in ionic ones.", "Coordinates of k are in the reciprocal axes of the conventional cell.", "The remaining notes are on the crystal's structure and ground state.", "The gap in r²SCAN+rVV10 is typically 20 to 30% too narrow, by our tests."], "structure": {"cell": {"a": 7.454, "c": 21.722}, "sites": [["Ac", "6c", 0, 0, 0.1668], ["Mg", "18f", 0.0074, 0.3165, 0.6227], ["P", "18f", 0.0042, 0.3518, 0.4105]], "relaxed_in": "r²SCAN+rVV10", "starting_structure": "a calculated one from the Alexandria database"}, "values": {"refractive_index_at_long_wavelengths": 2.75, "electronic_permittivity": 7.59, "refractive_index_at_589_nm": 3.15, "refractive_index_at_589_nm_by_polarisation": {"across c": 3.07, "along c": 3.29}, "birefringence_at_long_wavelengths": 0.105, "birefringence_at_589_nm": 0.222, "abbe_number": null, "onset_of_direct_absorption_at_1_per_μm_eV": 2.44, "onset_above_band_gap_eV": 0.43, "onset_of_direct_absorption_at_10_per_μm_eV": 2.68, "direct_absorption_at_589_nm_per_μm": 0, "efficiency_of_an_ideal_solar_cell_0.5_μm_thick_by_direct_absorption_percent": 11.2}, "ground_state": {"method": "r²SCAN+rVV10", "program": "dft", "energy_above_hull_meV_per_atom": 39, "magnetic_order": "none"}, "notes_on_the_results": {"notes": ["Every transition is moved up by 0.35 eV, which makes the least direct gap 2.37 eV, as in HSE06. The band gap in HSE06 is 2.01 eV, and without phonons nothing is absorbed between the two.", "The transition across r²SCAN+rVV10's least direct gap, at a point near k = (0, 0.45, 0.33), is weak: its Kane energy 2|p|²/m is 0.06 eV, as a mean over polarisations (0.05 across c and 0.07 along c). The first transition at that point whose mean Kane energy is 1 eV or more lies 0.69 eV higher.", "Some polarisation reaches 1 per μm at 2.41 eV, and at 2.49 eV all of them do, a spread of 0.08 eV. By axis, it is first reached at 2.49 eV across c and 2.41 eV along c.", "Up to 9 eV, the mean ε₂, smoothed by 0.1 eV, has a peak of 13 at 5.2 eV.", "The mean index rises by 0.5851 from 656 to 486 nm, for an Abbe number of 3.7, which doesn't count, since the crystal absorbs at or near those wavelengths.", "Sunlight (AM1.5G) offers 14.4 mA/cm² above the band gap of 2.01 eV, of which a film 500 nm thick on a mirror, with no reflection at its front, absorbs 7.2 by direct transitions. With only the radiative loss of a perfect absorber with that gap, a film's efficiency would be 11.2%. With so indirect a gap a real film also absorbs with a phonon's help, as silicon does, and could be far more efficient."]}, "run_times": {"this_property": ["HSE06 single point with band energies (14 atoms, 3×3×3 k-mesh, bands at 4 k-points): 16 s on 32 vCPUs (AMD EPYC).", "r²SCAN+rVV10 single point with independent-particle optics, 2 runs (14 atoms, 4×4×4 k-mesh): 61 s (1 k-point for the optics, 49 empty bands) and 27 min (88 empty bands, k·p interpolation between the k-points) on 4 vCPUs (Intel Xeon).", "Together these used 2.0 vCPU-hours."]}}